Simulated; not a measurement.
{"material": "amorphous La₁O₁.₂₉N₀.₁₄ on monolayer MoS₂", "family": "amorphous insulators on monolayer channels", "design": {"channel": "MoS2", "host": "La", "guest": null, "share": 0.2, "nitrogen": 0.1}, "what": "one periodic stack of amorphous La₁O₁.₂₉N₀.₁₄ and monolayer MoS₂, with two interfaces", "formula": "La40Mo12H8N6O55S24", "method": "A stack is periodic, with one perfect trigonal prismatic sheet of 12 formula units between the two faces of a film of the insulator. The film was melted and quenched alone by the learned potential PET-MAD, with every mass set to 25 u, and four hydrogens on each face, which extra anions balance (two H₂O in an oxide). Restraints kept it within 21 Å, the anions apart, and each hydrogen on an anion near its face. That potential, with D3's dispersion, laid the sheet on the film and set the stack's height. Then r²SCAN+rVV10 relaxed its atoms for up to about eight steps at Γ, and r²SCAN at one other k-point lined up the sheet and the film's middle by the potentials at their atoms. The insulator's edges are medians over 6 cells of the glass alone, which PET-MAD quenched and r²SCAN relaxed. They are from PBE0 with 1/ε∞ of exact exchange, in one snapshot of PET-MAD's zero-point and 300 K vibrations. The sheet is cut from the 2H crystal, as r²SCAN+rVV10 relaxes that. Its edges are the free sheet's in HSE06, each moved as spin–orbit coupling moves r²SCAN's. The code is our DFT code, but for the crystal, the spin–orbit shifts and the glass's ε∞, which are VASP's.", "check_against_measurements": {"summary": "This method failed its check, against 20 barriers for holes by photoemission on MoS₂ and WS₂ of one or more layers. A change of insulator was 1.31 eV off (root mean square), where 0.5 was allowed and predicting no change gives 1.28. The values were 1.0 eV off, and the worst, one each of TiO₂ and ZnO, 2.5 eV. Three changes of channel on silica were 0.95 eV off, against 0.57. Six conduction edges by internal photoemission were from 0.4 eV too low to 1.4 eV too high. These figures are from before hydrogen was tethered to the anions in the melt. The channel's gap, which the barrier for electrons subtracts, is unchecked, as are the density, the permittivity and the bonds.", "properties": {}}, "caveats": ["The barriers rest on the dipoles of the film's faces, which the potential and the assumed amount of hydrogen set, and the standard errors leave that out. The potential feels no long-range field, and nothing keeps a film unpolarised. So a stack's barriers are for the film's middle, between faces whose own can differ by 2 eV. An insulator that is grown on a sheet may meet it quite differently, and its screening of the sheet's gap isn't included.", "A stack has a gap if r²SCAN gives it over 0.3 eV at its one k-point. The others are averaged in, and the mean is unsound if they are the majority.", "By our own rule, a cell is partly crystallised if its cations' strongest Bragg peak is over half a perfect crystal's. Glassy ones have 0.15 to 0.4 of it, and some lie between.", "The hybrid's gaps of these glasses can miss those of real films by about 2 eV either way. Silica's is 9.9 eV against a measured 8.9 (Afanas'ev and Stesmans, 2000).", "The quick quench leaves defects in some films, such as molecules of water, or silicon with under four anions."], "this_stack": {"electron_barrier_ev": null, "hole_barrier_ev": null, "r2scan_gap_at_one_k_point_ev": 0.059}, "mean_of_all_stacks": {"electron_barrier_ev": null, "hole_barrier_ev": null, "percent_with_a_gap": 0.0}, "partly_crystallised": false, "strongest_bragg_peak_of_the_cations": 0.352, "closest_pair_across_without_hydrogen": {"atoms": "S–O", "angstrom": 2.86}, "hydrogens_on_no_anion": 0, "oxygens_with_two_or_more_hydrogens": 0, "quench_ps": 15.3, "structure_from_learned_potential": {"lattice_angstrom": [[11.0, 0.0, 0.0], [-5.5, 9.526, 0.0], [0.0, 0.0, 25.054]], "sites_fractional": [["Mo", 0.1755, 0.6939, 0.0704], ["S", 0.8452, 0.3631, 0.008], ["S", 0.8411, 0.3603, 0.1324], ["Mo", 0.3433, 0.0311, 0.0692], ["S", 0.0091, 0.6951, 0.0091], ["S", 0.0099, 0.6937, 0.1335], ["Mo", 0.1758, 0.1942, 0.0718], ["S", 0.8436, 0.8605, 0.0085], ["S", 0.8412, 0.859, 0.1333], ["Mo", 0.3419, 0.5271, 0.07], ["S", 0.0089, 0.1955, 0.0106], ["S", 0.0096, 0.1951, 0.1338], ["Mo", 0.5102, 0.8611, 0.0682], ["S", 0.1755, 0.5274, 0.0084], ["S", 0.1767, 0.5272, 0.1326], ["Mo", 0.512, 0.3616, 0.0702], ["S", 0.1724, 0.0267, 0.0091], ["S", 0.1773, 0.0277, 0.1329], ["Mo", 0.6779, 0.6937, 0.0699], ["S", 0.3445, 0.3616, 0.0097], ["S", 0.3449, 0.3622, 0.1328], ["Mo", 0.8432, 0.0263, 0.0709], ["S", 0.5106, 0.6932, 0.007], ["S", 0.5099, 0.6933, 0.1304], ["Mo", 0.677, 0.1968, 0.069], ["S", 0.3407, 0.8618, 0.0075], ["S", 0.3465, 0.8669, 0.1294], ["Mo", 0.8431, 0.5274, 0.0706], ["S", 0.5101, 0.196, 0.0067], ["S", 0.511, 0.1952, 0.1317], ["Mo", 0.0083, 0.8599, 0.0715], ["S", 0.678, 0.5281, 0.008], ["S", 0.6764, 0.5278, 0.1324], ["Mo", 0.009, 0.3621, 0.0712], ["S", 0.679, 0.0292, 0.0073], ["S", 0.675, 0.0298, 0.1301], ["O", 0.7326, 0.9294, 0.3897], ["La", 0.6314, 0.3066, 0.58], ["O", 0.5853, 0.7392, 0.2934], ["La", 0.9525, 0.5583, 0.5248], ["O", 0.2303, 0.0392, 0.3857], ["O", 0.8335, 0.9641, 0.7839], ["N", 0.4582, 0.609, 0.4412], ["O", 0.4546, 0.8694, 0.8977], ["O", 0.4152, 0.1517, 0.6254], ["La", 0.4279, 0.0421, 0.8595], ["O", 0.8755, 0.3821, 0.7656], ["O", 0.223, 0.7123, 0.3703], ["O", 0.9814, 0.0919, 0.3283], ["N", 0.834, 0.6793, 0.5661], ["O", 0.9806, 0.0963, 0.6117], ["O", 0.6821, 0.0895, 0.836], ["O", 0.5101, 0.3524, 0.3996], ["O", 0.1274, 0.9223, 0.6279], ["La", 0.4398, 0.1565, 0.3392], ["O", 0.9896, 0.3809, 0.3236], ["La", 0.4824, 0.5148, 0.3428], ["O", 0.2964, 0.8552, 0.8016], ["La", 0.0348, 0.0937, 0.4189], ["La", 0.4705, 0.81, 0.3689], ["La", 0.9486, 0.3453, 0.6731], ["O", 0.7509, 0.1051, 0.6828], ["La", 0.6544, 0.3681, 0.7439], ["La", 0.3835, 0.3641, 0.4691], ["La", 0.3121, 0.6778, 0.8461], ["La", 0.8205, 0.8438, 0.3147], ["O", 0.7006, 0.4533, 0.6562], ["La", 0.0066, 0.916, 0.8363], ["La", 0.1619, 0.2954, 0.2918], ["O", 0.1709, 0.1781, 0.514], ["La", 0.9321, 0.2252, 0.8157], ["O", 0.0528, 0.8765, 0.7474], ["O", 0.0291, 0.2482, 0.7333], ["O", 0.6618, 0.1976, 0.3905], ["O", 0.5778, 0.0709, 0.5578], ["La", 0.365, 0.7014, 0.5079], ["N", 0.5243, 0.9894, 0.3042], ["La", 0.9649, 0.0258, 0.7035], ["N", 0.4775, 0.7399, 0.5904], ["O", 0.1206, 0.4121, 0.8803], ["O", 0.4943, 0.1283, 0.7671], ["O", 0.4485, 0.9023, 0.4494], ["La", 0.2868, 0.3698, 0.7559], ["La", 0.6807, 0.0995, 0.4695], ["O", 0.4638, 0.5578, 0.6915], ["O", 0.1525, 0.2091, 0.8207], ["La", 0.9166, 0.6961, 0.6592], ["O", 0.5188, 0.4446, 0.7866], ["O", 0.8229, 0.6096, 0.7512], ["O", 0.4646, 0.3962, 0.5604], ["La", 0.2597, 0.2391, 0.6134], ["La", 0.1254, 0.4635, 0.4097], ["La", 0.3443, 0.9355, 0.592], ["O", 0.1719, 0.4027, 0.6283], ["O", 0.7624, 0.802, 0.6717], ["O", 0.2802, 0.5283, 0.3178], ["O", 0.2229, 0.0413, 0.8827], ["O", 0.3676, 0.302, 0.2941], ["O", 0.7805, 0.011, 0.2454], ["La", 0.3044, 0.6322, 0.6682], ["O", 0.2327, 0.1785, 0.7024], ["La", 0.697, 0.9663, 0.6022], ["O", 0.2258, 0.557, 0.7637], ["N", 0.7944, 0.9748, 0.516], ["La", 0.2841, 0.9995, 0.7182], ["O", 0.0655, 0.6061, 0.6778], ["La", 0.0363, 0.6258, 0.7735], ["O", 0.7231, 0.3707, 0.4905], ["La", 0.1712, 0.2122, 0.9075], ["O", 0.937, 0.0595, 0.8915], ["O", 0.9431, 0.2438, 0.4463], ["O", 0.2655, 0.7224, 0.2317], ["La", 0.5948, 0.606, 0.6107], ["O", 0.9832, 0.5803, 0.4333], ["O", 0.6957, 0.349, 0.3035], ["La", 0.6549, 0.6835, 0.761], ["O", 0.4013, 0.8862, 0.6796], ["O", 0.2181, 0.316, 0.3953], ["La", 0.5926, 0.9813, 0.749], ["O", 0.0203, 0.7895, 0.3122], ["La", 0.0997, 0.6166, 0.2963], ["O", 0.9733, 0.8698, 0.4552], ["O", 0.1483, 0.4928, 0.5044], ["O", 0.7604, 0.7385, 0.8588], ["O", 0.5336, 0.7762, 0.8055], ["O", 0.1822, 0.7895, 0.5238], ["La", 0.7776, 0.157, 0.3239], ["O", 0.7267, 0.651, 0.3741], ["La", 0.7208, 0.7679, 0.4574], ["N", 0.0536, 0.6952, 0.8697], ["La", 0.5243, 0.8651, 0.2338], ["La", 0.9922, 0.9233, 0.5501], ["O", 0.8764, 0.3472, 0.582], ["La", 0.6846, 0.9117, 0.8822], ["La", 0.1642, 0.8371, 0.4306], ["La", 0.7534, 0.4429, 0.4], ["La", 0.0117, 0.2647, 0.5403], ["H", 0.2308, 0.7479, 0.2009], ["H", 0.8399, 0.0474, 0.2144], ["H", 0.6936, 0.382, 0.2682], ["H", 0.0999, 0.8808, 0.321], ["H", 0.9772, 0.6247, 0.8947], ["H", 0.7416, 0.6577, 0.8796], ["H", 0.0816, 0.437, 0.91], ["H", 0.1218, 0.7718, 0.8951]]}, "structure_after_r2scan": {"lattice_angstrom": [[11.0, 0.0, 0.0], [-5.5, 9.526, 0.0], [0.0, 0.0, 25.054]], "sites_fractional": [["Mo", 0.0936, 0.7112, 0.0694], ["S", 0.7601, 0.3777, 0.0072], ["S", 0.7596, 0.3777, 0.1322], ["Mo", 0.2611, 0.0451, 0.0695], ["S", 0.9266, 0.7102, 0.007], ["S", 0.9267, 0.7103, 0.1318], ["Mo", 0.0919, 0.2097, 0.0702], ["S", 0.7591, 0.8761, 0.0072], ["S", 0.7576, 0.876, 0.131], ["Mo", 0.2581, 0.5451, 0.0706], ["S", 0.9275, 0.2126, 0.0072], ["S", 0.926, 0.211, 0.1317], ["Mo", 0.4266, 0.877, 0.0689], ["S", 0.0925, 0.5439, 0.0075], ["S", 0.0915, 0.5448, 0.1327], ["Mo", 0.4288, 0.3783, 0.071], ["S", 0.0922, 0.0413, 0.0091], ["S", 0.093, 0.043, 0.1322], ["Mo", 0.5916, 0.709, 0.0689], ["S", 0.2623, 0.3811, 0.0103], ["S", 0.2591, 0.3769, 0.133], ["Mo", 0.7608, 0.0446, 0.069], ["S", 0.4241, 0.7086, 0.007], ["S", 0.4263, 0.7098, 0.1306], ["Mo", 0.5938, 0.2115, 0.0697], ["S", 0.2606, 0.878, 0.0068], ["S", 0.2601, 0.8791, 0.1303], ["Mo", 0.7599, 0.5441, 0.0695], ["S", 0.4274, 0.2125, 0.0075], ["S", 0.4273, 0.2105, 0.1323], ["Mo", 0.9253, 0.8758, 0.0695], ["S", 0.5928, 0.5426, 0.0072], ["S", 0.5948, 0.5458, 0.1325], ["Mo", 0.9259, 0.3778, 0.0699], ["S", 0.5935, 0.045, 0.007], ["S", 0.594, 0.0437, 0.1313], ["O", 0.7684, 0.9221, 0.3919], ["La", 0.6532, 0.296, 0.579], ["O", 0.6328, 0.7326, 0.293], ["La", 0.9769, 0.5492, 0.5246], ["O", 0.2561, 0.0281, 0.3817], ["O", 0.8571, 0.9624, 0.789], ["N", 0.4873, 0.6046, 0.4417], ["O", 0.477, 0.8669, 0.9], ["O", 0.4352, 0.1459, 0.6245], ["La", 0.4511, 0.0388, 0.8592], ["O", 0.8936, 0.3749, 0.7687], ["O", 0.2561, 0.6981, 0.3713], ["O", 0.0113, 0.0852, 0.3261], ["N", 0.8587, 0.6799, 0.566], ["O", 0.0095, 0.0863, 0.6114], ["O", 0.7031, 0.0894, 0.8367], ["O", 0.538, 0.3444, 0.3972], ["O", 0.1469, 0.8996, 0.6312], ["La", 0.4713, 0.1493, 0.3375], ["O", 0.027, 0.3779, 0.322], ["La", 0.5149, 0.5086, 0.34], ["O", 0.3113, 0.8502, 0.8045], ["La", 0.0671, 0.0892, 0.4178], ["La", 0.507, 0.8055, 0.3722], ["La", 0.9576, 0.3403, 0.6704], ["O", 0.7775, 0.0906, 0.6845], ["La", 0.675, 0.358, 0.7441], ["La", 0.4157, 0.358, 0.4683], ["La", 0.3371, 0.6755, 0.846], ["La", 0.8615, 0.8351, 0.3192], ["O", 0.7633, 0.4259, 0.6569], ["La", 0.0381, 0.9163, 0.8378], ["La", 0.197, 0.2894, 0.2923], ["O", 0.2007, 0.1751, 0.5099], ["La", 0.953, 0.2209, 0.8144], ["O", 0.0666, 0.8667, 0.7495], ["O", 0.053, 0.2499, 0.7325], ["O", 0.6843, 0.1826, 0.3892], ["O", 0.599, 0.0602, 0.5571], ["La", 0.3927, 0.6954, 0.5079], ["N", 0.554, 0.9739, 0.302], ["La", 0.9865, 0.0244, 0.7037], ["N", 0.5023, 0.7317, 0.591], ["O", 0.1518, 0.4134, 0.8785], ["O", 0.5113, 0.1197, 0.7664], ["O", 0.4738, 0.8963, 0.4493], ["La", 0.3095, 0.3598, 0.7582], ["La", 0.7111, 0.0969, 0.4695], ["O", 0.4441, 0.4818, 0.6745], ["O", 0.1675, 0.1856, 0.8208], ["La", 0.9391, 0.6872, 0.661], ["O", 0.5445, 0.4473, 0.7865], ["O", 0.843, 0.5985, 0.752], ["O", 0.4971, 0.3973, 0.5587], ["La", 0.3005, 0.2626, 0.6192], ["La", 0.1499, 0.457, 0.4106], ["La", 0.3674, 0.9273, 0.5924], ["O", 0.1741, 0.4004, 0.6227], ["O", 0.7725, 0.7842, 0.6773], ["O", 0.3229, 0.538, 0.3019], ["O", 0.2493, 0.0414, 0.8905], ["O", 0.4073, 0.2985, 0.2907], ["O", 0.8117, 0.016, 0.2433], ["La", 0.3202, 0.6155, 0.6677], ["O", 0.2492, 0.1667, 0.7039], ["La", 0.7242, 0.9646, 0.6017], ["O", 0.2638, 0.5559, 0.7636], ["N", 0.8187, 0.9646, 0.517], ["La", 0.298, 0.986, 0.7172], ["O", 0.0922, 0.6008, 0.6814], ["La", 0.0571, 0.616, 0.7752], ["O", 0.7456, 0.3677, 0.489], ["La", 0.1935, 0.2117, 0.9077], ["O", 0.962, 0.0625, 0.8977], ["O", 0.9683, 0.236, 0.4436], ["O", 0.3074, 0.7644, 0.225], ["La", 0.6219, 0.6088, 0.6079], ["O", 0.0094, 0.5748, 0.435], ["O", 0.7252, 0.3348, 0.3019], ["La", 0.6933, 0.6858, 0.7672], ["O", 0.423, 0.875, 0.6801], ["O", 0.2509, 0.3175, 0.388], ["La", 0.6097, 0.9723, 0.7476], ["O", 0.0633, 0.7822, 0.3106], ["La", 0.1524, 0.6138, 0.2917], ["O", 0.0046, 0.867, 0.4545], ["O", 0.1737, 0.4906, 0.504], ["O", 0.7914, 0.7388, 0.8629], ["O", 0.5586, 0.7756, 0.8067], ["O", 0.2019, 0.7862, 0.5243], ["La", 0.8156, 0.1531, 0.3245], ["O", 0.7594, 0.6407, 0.3755], ["La", 0.7534, 0.7579, 0.4605], ["N", 0.0688, 0.6829, 0.8728], ["La", 0.5647, 0.8514, 0.236], ["La", 0.0332, 0.9224, 0.5508], ["O", 0.8879, 0.3189, 0.5771], ["La", 0.7107, 0.9137, 0.8806], ["La", 0.1936, 0.828, 0.4291], ["La", 0.7834, 0.435, 0.3982], ["La", 0.0435, 0.2593, 0.5404], ["H", 0.3002, 0.8482, 0.2289], ["H", 0.8931, 0.0503, 0.2208], ["H", 0.7295, 0.3764, 0.2676], ["H", 0.1378, 0.8737, 0.323], ["H", 0.9875, 0.6109, 0.8955], ["H", 0.7807, 0.66, 0.8834], ["H", 0.1115, 0.4412, 0.907], ["H", 0.1341, 0.7554, 0.9001]]}, "definitions": "The barrier for holes is the channel's valence edge less the insulator's, and that for electrons is the insulator's conduction edge less the channel's. By our own rule, the glass's valence edge passes over one filled level for every 20 anions, which in oxides usually puts it 0.2 to 0.7 eV under the highest, and with nitrogen can put it further. Its conduction edge passes over up to as many empty levels that are spread over fewer than ten atoms.", "notes_on_the_results": {"why_null": "Most of this design's stacks have no gap, so charge can cross their interfaces and pin the line-up. The mean barriers are left null, as are those of each stack with no gap."}, "run_times": ["r²SCAN and HSE06 on the channel in our DFT code, 2 runs (3 to 12 atoms): 8 to 30 s each on 16 vCPUs (AMD EPYC, Intel Xeon).", "melt, quench and vibrations of the glass with PET-MAD, 6 runs (90 atoms): 1,530 to 3,086 s each on 4 vCPUs (AMD EPYC).", "r²SCAN relaxation of the glass in our DFT code, 6 runs (90 atoms): 169 to 448 s each on 16 vCPUs (AMD EPYC, Intel Xeon).", "levels of the glass in our DFT code, once with HSE06 and twice with dielectric-dependent PBE0, 6 runs (90 atoms): 265 to 980 s each on 16 vCPUs (AMD EPYC, Intel Xeon).", "melt and quench of the film with PET-MAD, 16 runs (109 atoms): 1,573 to 3,059 s each on 4 vCPUs (AMD EPYC).", "relaxation of the sheet on the film with PET-MAD and D3, 16 runs (145 atoms): 234 to 602 s each on 4 vCPUs (AMD EPYC).", "r²SCAN+rVV10 relaxation of the stack in our DFT code, 16 runs (145 atoms): 86 to 331 s each on 16 vCPUs (AMD EPYC, Intel Xeon)."]}